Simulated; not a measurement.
{"formula": "InF2", "space_group": "C2/m", "property": "band gap under pressure", "method": {"name": "r²SCAN, from cells of slightly less and more volume with the shape and atoms relaxed, at 0 K", "program": "dft", "known_error": "In our tests of r²SCAN on nine mostly stiff crystals without moments, the gap's dE/d ln V was on average 1.0 eV from the measured one and its dE/dP 7 meV per GPa, though a soft crystal's error per GPa can be many times that."}, "notes": ["The remaining notes are on the crystal's structure and ground state.", "The gap of a halide in r²SCAN is typically 25 to 35% too narrow, by our tests."], "caution": "Some of these results are doubtful; see the notes after them.", "values": {"gap_slope_with_pressure_meV_per_GPa": 17.2, "gap_slope_with_log_volume_eV": -0.68, "least_direct_gap_slope_with_log_volume_eV": -2.52, "hydrostatic_bulk_modulus_GPa": 39.6}, "structure": {"cell": {"a": 9.671, "b": 3.683, "c": 6.024, "beta": 124.11}, "sites": [["In", "4i", 0.1673, 0, 0.1858], ["F", "4i", 0.215, 0, 0.8313], ["F", "4i", 0.3701, 0, 0.5849]], "relaxed_in": "r²SCAN", "starting_structure": "a calculated one from the Alexandria database"}, "ground_state": {"method": "r²SCAN", "program": "dft", "energy_above_hull_meV_per_atom": 0, "band_gap_eV": 2.65, "magnetic_order": "none"}, "notes_on_the_results": {"notes": ["With 2% less and more volume (steps of 0.02 in ln V), and the shape and atoms relaxed, the pressure changes by +0.83 and −0.75 GPa, which is a bulk modulus of 39.6 GPa. Each 1% of volume changes a by 0.76%, b by 0.52% and c by −0.30%, and the angles too.", "The r²SCAN gap changes by +17 meV when squeezed and by −10 meV when stretched, so dE/d ln V is −0.68 eV and dE/dP is 17.2 meV per GPa. The two sides differ, so that slope is rough.", "The least direct gap changes by +55 meV when squeezed and by −46 meV when stretched, so its dE/d ln V is −2.52 eV and its dE/dP is 63.6 meV per GPa.", "A slope of under 1 eV in the volume is within the method's error, so even its sign is unsure."]}, "run_times": {"this_property": ["r²SCAN relaxation in a fixed cell, 7 runs (6 atoms, 400 k-points): from 4 s (3 steps) to 15 s (5 steps) on 16 vCPUs (AMD EPYC), summing to 62 s.", "r²SCAN single point with band energies, 3 runs (6 atoms): from 6 s (108 k-points, bands at 91 k-points) to 7 s (96 k-points, bands at 79 k-points) on 4 vCPUs (AMD EPYC), summing to 20 s.", "Together these used 18 vCPU-minutes."]}}